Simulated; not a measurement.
{"formula": "NaCaBiBr6", "space_group": "P-31c", "property": "band gap", "method": {"name": "HSE06, without phonons or spin–orbit coupling, but for the values that name the coupling", "program": "dft", "known_error": "In our tests on 56 compounds of Tl, Pb or Bi, HSE06 without spin–orbit coupling missed the measured gap by 0.5 eV on average, and was usually too wide."}, "notes": ["HSE06's band edges were sought on its k-mesh, at points where the ground state's bands lie at or near their edges, and where its own levels pointed to a narrower gap. So a place that symmetry doesn't fix is usually taken from those bands, and is only rough.", "The change that spin–orbit coupling makes to the gap is from HSE06 made self-consistent with it.", "In our tests on 16 gaps under 4 eV, HSE06 with the coupling was 0.2 eV narrower than measured on average, and it can be 1 eV narrower in an ionic crystal.", "Coordinates of k are in the reciprocal axes of the conventional cell."], "structure": {"cell": {"a": 7.246, "c": 12.865}, "sites": [["Na", "2b", 0, 0, 0], ["Ca", "2c", "1/3", "2/3", 0.25], ["Bi", "2d", "2/3", "1/3", 0.25], ["Br", "12i", 0.0012, 0.3466, 0.6238]], "relaxed_in": "r²SCAN+rVV10", "starting_structure": "a calculated one from the Alexandria database"}, "values": {"band_gap_eV": 4.5, "gap_type": "indirect", "valence_top_at": "near k = (0.32, −0.16, 0.14)", "conduction_bottom_at": "Γ", "least_direct_gap_eV": 4.57, "least_direct_gap_at": "A", "band_gap_with_spin_orbit_eV": 3.37, "least_direct_gap_with_spin_orbit_eV": 3.41}, "ground_state": {"method": "r²SCAN+rVV10", "program": "dft", "energy_above_hull_meV_per_atom": 7, "band_gap_eV": 4.02, "band_gap_with_spin_orbit_eV": 2.89, "magnetic_order": "none"}, "notes_on_the_results": {"notes": ["At their nearest, the two edges' k-points lie 0.28 Å⁻¹ apart."]}, "run_times": {"this_property": ["HSE06 single point with band energies, 2 runs (18 atoms, 12 k-points): 42 s (bands at 3 k-points) and 45 s (bands at 5 k-points) on 16 vCPUs (Intel Xeon).", "HSE06+SOC single point with band energies (18 atoms, 12 k-points, bands at 3 k-points): 4.5 min on 32 vCPUs (Intel Xeon).", "Together these used 2.8 vCPU-hours."]}}